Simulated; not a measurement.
{"series": "The ions of RuMe₂₋ₙClₙ, in the gas", "what_changes": "the number of Me ligands that Cl replaces, n", "about": "These values are gathered from the members' own records, and the series may have further members that aren't given here. A pair of members is compared in the methods that have both. The methods disagree on it if two put it in opposite orders, each by more than any stated margin, and it's otherwise too close to tell if one is within that margin. Signs are counted likewise. A percentage is null where the mean size is within the margin. Agreement between methods doesn't show that they're right.", "quantities": [{"quantity": "the vertical ionisation energy, in eV", "methods_and_checks": ["Single points in PySCF, in a triple-zeta basis with diffuse functions (quadruple zeta for CCSD(T)), on ωB97X-D3(BJ) structures, with a shared spin–orbit shift and, unless the value is vertical, zero-point energy. A member may never have been made. The check that follows covers only the members that are marked as within it. On 24 measured vertical ionisation energies of transition metals' compounds (d⁰ and d¹⁰ halides and oxides, metallocenes and two carbonyls), ωB97M-V is off by a mean of 0.22 eV (2.3%), which passes the limit of 5% that was set beforehand, as do its trends."], "members": [{"member": "RuMe2", "note": "In r²SCAN-D4, RuMe2⁺ at the neutral's structure slid away from the electronic state that it started in.", "ωB97M-V": 7.49, "PBE0-D3(BJ)": 7.39, "r²SCAN-D4": 7.32, "B2GP-PLYP-D3(BJ)": 7.45, "CCSD(T)": 7.43}, {"member": "RuMeCl", "note": "In the reference determinant of CCSD(T), RuMeCl⁺ at the neutral's structure is a mixture of spins (⟨S²⟩ is 4.17, against 3.75 for a pure quartet), which makes CCSD(T) and B2GP-PLYP-D3(BJ) less sure. The triplet of RuMeCl lies too close to its quintet to be sure of its spin.", "ωB97M-V": 9.08, "PBE0-D3(BJ)": 9.05, "r²SCAN-D4": 8.92, "B2GP-PLYP-D3(BJ)": 9.25, "CCSD(T)": 9.24}, {"member": "RuCl2", "ωB97M-V": 10.28, "PBE0-D3(BJ)": 9.93, "r²SCAN-D4": 9.69, "B2GP-PLYP-D3(BJ)": 9.98, "CCSD(T)": 9.99}], "agreement": {"margin": 0.05, "all methods": {"on_each_member's_sign": {"agree": 3, "disagree": 0}, "on_each_pair's_order": {"agree": 3, "disagree": 0}}, "PBE0-D3(BJ) against ωB97M-V": {"on_each_member's_sign": {"agree": 3, "disagree": 0}, "on_each_pair's_order": {"agree": 3, "disagree": 0}, "mean_difference": -0.16, "mean_absolute_difference_as_percent_of_the_mean_size": 1.8, "mean_absolute_difference_in_changes_between_members_as_percent_of_their_mean_size": 11.5}, "r²SCAN-D4 against ωB97M-V": {"on_each_member's_sign": {"agree": 3, "disagree": 0}, "on_each_pair's_order": {"agree": 3, "disagree": 0}, "mean_difference": -0.307, "mean_absolute_difference_as_percent_of_the_mean_size": 3.4, "mean_absolute_difference_in_changes_between_members_as_percent_of_their_mean_size": 15.4}, "B2GP-PLYP-D3(BJ) against ωB97M-V": {"on_each_member's_sign": {"agree": 3, "disagree": 0}, "on_each_pair's_order": {"agree": 3, "disagree": 0}, "mean_difference": -0.0567, "mean_absolute_difference_as_percent_of_the_mean_size": 1.9, "mean_absolute_difference_in_changes_between_members_as_percent_of_their_mean_size": 16.8}, "CCSD(T) against ωB97M-V": {"on_each_member's_sign": {"agree": 3, "disagree": 0}, "on_each_pair's_order": {"agree": 3, "disagree": 0}, "mean_difference": -0.0633, "mean_absolute_difference_as_percent_of_the_mean_size": 1.9, "mean_absolute_difference_in_changes_between_members_as_percent_of_their_mean_size": 16.1}}}, {"quantity": "the adiabatic ionisation energy, in eV", "methods_and_checks": ["Single points in PySCF, in a triple-zeta basis with diffuse functions (quadruple zeta for CCSD(T)), on ωB97X-D3(BJ) structures, with a shared spin–orbit shift and, unless the value is vertical, zero-point energy. A member may never have been made. Each ion has the lowest form that any start reached. Other isomers weren't searched for, and may lie lower. The check that follows covers only the members that are marked as within it. On 23 measured adiabatic ionisation energies of transition metals' compounds (small oxides, carbonyls, Cp compounds and three monofluorides), ωB97M-V is off by a mean of 0.22 eV (2.9%), which passes the limit of 5% that was set beforehand, as do its trends."], "members": [{"member": "RuMe2", "ωB97M-V": 7.39, "PBE0-D3(BJ)": 7.26, "r²SCAN-D4": 7.19, "B2GP-PLYP-D3(BJ)": 7.31, "CCSD(T)": 7.31}, {"member": "RuMeCl", "note": "The triplet of RuMeCl lies too close to its quintet to be sure of its spin.", "ωB97M-V": 8.18, "PBE0-D3(BJ)": 8.1, "r²SCAN-D4": 7.99, "B2GP-PLYP-D3(BJ)": 8.16, "CCSD(T)": 8.21}, {"member": "RuCl2", "ωB97M-V": 9.78, "PBE0-D3(BJ)": 9.65, "r²SCAN-D4": 9.43, "B2GP-PLYP-D3(BJ)": 9.64, "CCSD(T)": 9.78}], "agreement": {"margin": 0.05, "all methods": {"on_each_member's_sign": {"agree": 3, "disagree": 0}, "on_each_pair's_order": {"agree": 3, "disagree": 0}}, "PBE0-D3(BJ) against ωB97M-V": {"on_each_member's_sign": {"agree": 3, "disagree": 0}, "on_each_pair's_order": {"agree": 3, "disagree": 0}, "mean_difference": -0.113, "mean_absolute_difference_as_percent_of_the_mean_size": 1.3, "mean_absolute_difference_in_changes_between_members_as_percent_of_their_mean_size": 2.1}, "r²SCAN-D4 against ωB97M-V": {"on_each_member's_sign": {"agree": 3, "disagree": 0}, "on_each_pair's_order": {"agree": 3, "disagree": 0}, "mean_difference": -0.247, "mean_absolute_difference_as_percent_of_the_mean_size": 2.9, "mean_absolute_difference_in_changes_between_members_as_percent_of_their_mean_size": 6.7}, "B2GP-PLYP-D3(BJ) against ωB97M-V": {"on_each_member's_sign": {"agree": 3, "disagree": 0}, "on_each_pair's_order": {"agree": 3, "disagree": 0}, "mean_difference": -0.08, "mean_absolute_difference_as_percent_of_the_mean_size": 0.9, "mean_absolute_difference_in_changes_between_members_as_percent_of_their_mean_size": 5.0}, "CCSD(T) against ωB97M-V": {"on_each_member's_sign": {"agree": 3, "disagree": 0}, "on_each_pair's_order": {"agree": 3, "disagree": 0}, "mean_difference": -0.0167, "mean_absolute_difference_as_percent_of_the_mean_size": 0.4, "mean_absolute_difference_in_changes_between_members_as_percent_of_their_mean_size": 4.6}}}, {"quantity": "the adiabatic electron affinity, in eV", "methods_and_checks": ["Single points in PySCF, in a triple-zeta basis with diffuse functions (quadruple zeta for CCSD(T)), on ωB97X-D3(BJ) structures, with a shared spin–orbit shift and, unless the value is vertical, zero-point energy. A member may never have been made. Each ion has the lowest form that any start reached. Other isomers weren't searched for, and may lie lower. The check that follows covers only the members that are marked as within it. On 36 measured adiabatic electron affinities of transition metals' compounds (mostly oxides and carbonyls, with only two halides), ωB97M-V is off by a mean of 0.20 eV (9.8%), which passes the limit of 12% that was set beforehand, as do its trends."], "members": [{"member": "RuMe2", "note": "The methods disagree on the spin of RuMe2⁻: the doublet is lower in r²SCAN-D4, by up to 0.07 eV. The relaxed RuMe2⁻ is taken as the quartet in every method.", "ωB97M-V": 1.04, "PBE0-D3(BJ)": 0.81, "r²SCAN-D4": 0.74, "B2GP-PLYP-D3(BJ)": 0.97, "CCSD(T)": 1.14}, {"member": "RuMeCl", "note": "The triplet of RuMeCl lies too close to its quintet to be sure of its spin.", "ωB97M-V": 2.2, "PBE0-D3(BJ)": 1.93, "r²SCAN-D4": 1.93, "B2GP-PLYP-D3(BJ)": 2.15, "CCSD(T)": 2.15}, {"member": "RuCl2", "ωB97M-V": 2.74, "PBE0-D3(BJ)": 2.48, "r²SCAN-D4": 2.47, "B2GP-PLYP-D3(BJ)": 2.67, "CCSD(T)": 2.65}], "agreement": {"margin": 0.05, "all methods": {"on_each_member's_sign": {"agree": 3, "disagree": 0}, "on_each_pair's_order": {"agree": 3, "disagree": 0}}, "PBE0-D3(BJ) against ωB97M-V": {"on_each_member's_sign": {"agree": 3, "disagree": 0}, "on_each_pair's_order": {"agree": 3, "disagree": 0}, "mean_difference": -0.253, "mean_absolute_difference_as_percent_of_the_mean_size": 12.7, "mean_absolute_difference_in_changes_between_members_as_percent_of_their_mean_size": 2.4}, "r²SCAN-D4 against ωB97M-V": {"on_each_member's_sign": {"agree": 3, "disagree": 0}, "on_each_pair's_order": {"agree": 3, "disagree": 0}, "mean_difference": -0.28, "mean_absolute_difference_as_percent_of_the_mean_size": 14.0, "mean_absolute_difference_in_changes_between_members_as_percent_of_their_mean_size": 1.8}, "B2GP-PLYP-D3(BJ) against ωB97M-V": {"on_each_member's_sign": {"agree": 3, "disagree": 0}, "on_each_pair's_order": {"agree": 3, "disagree": 0}, "mean_difference": -0.0633, "mean_absolute_difference_as_percent_of_the_mean_size": 3.2, "mean_absolute_difference_in_changes_between_members_as_percent_of_their_mean_size": 1.2}, "CCSD(T) against ωB97M-V": {"on_each_member's_sign": {"agree": 3, "disagree": 0}, "on_each_pair's_order": {"agree": 3, "disagree": 0}, "mean_difference": -0.0133, "mean_absolute_difference_as_percent_of_the_mean_size": 4.0, "mean_absolute_difference_in_changes_between_members_as_percent_of_their_mean_size": 11.2}}}, {"quantity": "the peak of the total cross section for ionisation by electrons, in Å²", "methods_and_checks": ["The binary-encounter-Bethe (BEB) model, on PySCF's Hartree–Fock orbitals with its threshold moved to DFT's ionisation energy, or on G₀W₀'s levels from ωB97X-D3(BJ). Both have core potentials beyond Ne. On 1 measured peak cross section of a transition metal's compound, BEB on Hartree–Fock's levels is off by 0.30 Å² (2.0%), but that is too few to judge."], "members": [{"member": "RuMe2", "BEB on Hartree–Fock's levels": 12.9, "BEB on G₀W₀'s levels": 14.9}, {"member": "RuMeCl", "note": "The triplet of RuMeCl lies too close to its quintet to be sure of its spin.", "BEB on Hartree–Fock's levels": 11.0, "BEB on G₀W₀'s levels": 12.9}, {"member": "RuCl2", "BEB on Hartree–Fock's levels": 10.7, "BEB on G₀W₀'s levels": 12.4}], "agreement": {"BEB on G₀W₀'s levels against BEB on Hartree–Fock's levels": {"on_each_member's_sign": {"agree": 3, "disagree": 0}, "on_each_pair's_order": {"agree": 3, "disagree": 0}, "mean_difference": 1.87, "mean_absolute_difference_as_percent_of_the_mean_size": 16.2, "mean_absolute_difference_in_changes_between_members_as_percent_of_their_mean_size": 13.6}}}, {"quantity": "the mean static electronic polarisability, in Å³", "methods_and_checks": ["ωB97M-V without its VV10 term, in PySCF, with all electrons in x2c-TZVPPall and diffuse functions. The polarisability is the electronic part alone, from the dipole in small static fields. The check that follows covers only the members that are marked as within it. On 16 measured polarisabilities (of hydrides, halides, three metallocenes and OsO4), ωB97M-V is off by a mean of 0.31 Å³ (3.6%), which passes the limit of 6% that was set beforehand, as do its trends."], "members": [{"member": "RuMe2", "ωB97M-V": 10.8}, {"member": "RuMeCl", "note": "The triplet of RuMeCl lies too close to its quintet to be sure of its spin.", "ωB97M-V": 10.3}, {"member": "RuCl2", "ωB97M-V": 9.79}]}]}